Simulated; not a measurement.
{"material": "amorphous Zr₆₆Al₂₂Ti₁₂ oxide", "nominal_atomic_percent": {"Al": 7.61, "O": 65.4, "Ti": 4.15, "Zr": 22.84}, "how_its_cells_were_made": "The learned potential PET-MAD-S 1.6 cooled 6 melts of about 101 atoms (starting temperature 3600 to 4100 K) at 79 to 90 K/ps, with its pressure corrected to DFT's, to 45% of their starting temperature, and then to 300 K in a few ps. VASP, in r²SCAN+rVV10 without spin, then relaxed each glass's atoms and volume at 0 K. Springs kept the hot anions from pairing. So fast a quench leaves more disorder than a real glass has, and the composition may really crystallise or unmix.", "cell": "Number 2 of 6. One cell's values scatter about the glass's.", "atoms_in_the_cell": {"Al": 8, "O": 66, "Ti": 4, "Zr": 23}, "structure": {"method": "A learned potential's quench, last relaxed in r²SCAN+rVV10 by our DFT code.", "cubic_cell_side_angstrom": 10.545, "positions_angstrom": {"Al": [[8.27, 4.54, 3.9], [2.04, 7.13, 2.95], [4.41, 8.09, 4.85], [6.04, 9.85, 2.0], [7.01, 10.27, 9.27], [7.58, 8.06, 0.08], [1.92, 7.05, 10.3], [7.88, 5.09, 9.18]], "O": [[1.33, 3.74, 5.42], [2.72, 8.42, 3.98], [1.21, 8.4, 7.3], [2.59, 5.88, 9.14], [2.51, 0.59, 2.34], [6.15, 3.82, 1.95], [4.93, 5.99, 0.67], [0.01, 9.36, 5.17], [4.45, 9.54, 1.17], [7.14, 1.22, 4.96], [10.03, 4.5, 2.59], [1.46, 6.21, 5.29], [2.5, 5.43, 3.19], [3.36, 8.31, 9.69], [7.68, 1.37, 9.34], [6.05, 7.56, 5.66], [4.9, 6.72, 3.58], [9.59, 4.95, 5.08], [5.6, 9.28, 3.73], [8.19, 6.3, 10.42], [7.95, 6.01, 2.92], [4.7, 2.42, 10.4], [2.78, 2.26, 6.97], [9.54, 7.38, 7.52], [3.16, 4.38, 0.97], [0.77, 5.03, 7.54], [2.63, 0.87, 10.32], [5.45, 10.46, 8.39], [5.43, 2.24, 7.3], [10.14, 0.63, 3.33], [0.7, 2.82, 0.42], [3.56, 7.09, 6.36], [4.28, 9.49, 6.08], [7.93, 3.4, 6.85], [6.24, 1.12, 2.06], [9.79, 0.65, 0.79], [4.04, 3.0, 2.95], [8.66, 2.94, 0.68], [6.6, 4.26, 4.64], [6.43, 7.96, 1.62], [4.02, 4.22, 5.46], [0.56, 5.91, 0.22], [1.92, 0.86, 5.13], [2.78, 3.32, 9.24], [6.48, 4.12, 9.66], [7.12, 9.91, 0.45], [8.24, 8.89, 8.98], [8.35, 2.82, 3.37], [9.91, 1.61, 6.0], [7.57, 9.84, 6.52], [9.1, 8.19, 1.14], [4.69, 1.48, 4.84], [0.44, 2.5, 8.22], [9.36, 4.09, 8.99], [8.48, 7.54, 5.21], [7.23, 5.8, 7.67], [0.77, 9.24, 2.04], [6.02, 7.88, 9.55], [2.65, 7.49, 1.33], [4.57, 4.95, 7.83], [0.86, 8.51, 10.0], [8.16, 9.54, 3.26], [1.41, 2.94, 3.03], [0.29, 6.83, 3.17], [2.63, 10.53, 7.99], [10.29, 0.06, 8.43]], "Ti": [[9.51, 9.81, 1.92], [10.31, 8.8, 8.59], [4.88, 7.81, 0.37], [0.86, 4.81, 3.93]], "Zr": [[4.49, 5.06, 2.51], [1.03, 4.37, 9.43], [3.23, 8.63, 7.65], [9.53, 6.21, 1.53], [9.84, 3.66, 6.73], [9.59, 1.88, 9.65], [7.51, 7.73, 7.06], [6.68, 2.52, 0.48], [6.06, 4.12, 6.66], [1.15, 1.0, 7.02], [2.7, 2.44, 1.19], [10.01, 2.43, 2.22], [6.11, 2.4, 3.61], [8.82, 0.17, 5.02], [10.47, 7.38, 5.7], [2.96, 2.59, 4.7], [2.74, 5.24, 6.7], [3.84, 1.57, 8.59], [4.4, 4.57, 9.79], [1.48, 10.06, 3.8], [5.74, 0.39, 6.26], [6.95, 7.66, 3.75], [2.46, 9.73, 0.77]]}}, "density": {"method": "The volume that VASP's r²SCAN+rVV10 gave after the learned potential's quench.", "known_error": "It was 4% from the measured density (root mean square) in 45 oxide glasses and dense films.", "g_per_cm3": 5.04}, "thermal_conductivity": {"method": "Calculated by the harmonic theory of Allen and Feldman, in r²SCAN+rVV10 without spin, by our plane-wave PAW DFT code. That relaxed the cell's atoms again at its volume, to 0.003 eV/Å, and found its force constants by perturbation theory, at 500 eV and Γ. They were interpolated to 4×4×4 wavevectors, with the long-ranged forces of the Born charges. A mode's diffusivity sums its couplings to the others by the heat flux, and we gave that sum's delta function a Gaussian's standard deviation of 1.2 meV, which is four spacings of the lower half of the modes. The modes have Bose–Einstein statistics, and the structure is frozen at every temperature. Anharmonicity, the long free paths of sound waves, any electrons' heat and a film's interfaces are left out.", "known_error": "It usually reads low, and it failed its check on films. For about 55 bulk oxide glasses at room temperature, it gave a median 0.8 of the measured value, and 0.65 to 1.1 for eight in ten. About a quarter of those were measured as diffusivities, which we multiplied by our own heat capacities. For 19 oxide and nitride films the median was 0.8 too, but that range was 0.5 to 1.6, and it predicted the changes between one laboratory's films no better than assuming none. In–Zn and In–Ga–Zn oxides read 0.45 to 0.75, and no oxide of Hf or Zr could be checked. Other temperatures are nearly unchecked, and the cold values can be much lower still, as Si₃N₄'s was at 100 K.", "at_300_k_w_per_m_k": 1.13, "along_x_y_and_z_at_300_k_w_per_m_k": [1.17, 1.09, 1.14], "by_temperature_w_per_m_k": {"100 K": 0.502, "150 K": 0.739, "200 K": 0.915, "250 K": 1.04, "300 K": 1.13, "400 K": 1.25, "500 K": 1.31, "600 K": 1.35}}, "dielectric_response": {"method": "Perturbation theory in r²SCAN+rVV10 by our DFT code, on a shifted 2×2×2 mesh, with the ions' part from the harmonic modes at Γ. One soft mode can dominate that part in a cell.", "known_error": "These weren't themselves checked against measurements. In 356 oxide cells both constants were a median 2% above those of a method in VASP, whose static constant erred by about 25% against measured oxides. That one was 1.6 to 1.8 times too high for five of nine films with much La or Zr, and only 0.4 to 0.6 of the four highest measured constants, those of Nb₂O₅, SrTa₂O₆, LaLuO₃ and a bismuth borate.", "electronic_dielectric_constant": 4.58, "static_dielectric_constant": 22.0, "mean_born_charges_e": {"Al": 3.11, "O": -2.47, "Ti": 4.63, "Zr": 5.19}}, "run_times": ["r²SCAN+rVV10 relaxation, perturbation theory with a field and Allen–Feldman sums in our DFT code (101 atoms): 537 s on 16 vCPUs (AMD EPYC)."]}